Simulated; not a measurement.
{"formula": "AlO(OH)", "space_group": "Pnma", "property": "relaxed structure and ground state", "method": {"name": "revPBE", "program": "dft", "in_general": "The crystal is relaxed with density functional theory in a plane-wave PAW code, using revPBE, a GGA functional, with spin. DFT starts from a learned potential's guess (PET-MAD or PET-OMat) where that lies near the starting structure, and from the starting structure too where the guess goes far. A few collinear magnetic orders are tried wherever a moment survives, and the relaxation keeps the starting symmetry unless such an order lowers it. All this is at 0 K, for perfectly ordered crystals, without zero-point energy, spin–orbit coupling, a Hubbard U or long-range dispersion forces."}, "values": {"volume_Å3_per_atom": 7.78, "density_g_per_cm3": 3.2, "formation_energy_eV_per_atom": -2.106, "band_gap_eV": 5.36, "least_direct_gap_eV": 5.36, "magnetic_order": "none"}, "structure": {"cell": {"a": 9.588, "b": 2.891, "c": 4.49}, "sites": [["Al", "4c", 0.1452, 0.25, 0.0492], ["O", "4c", 0.3021, 0.25, 0.7925], ["O", "4c", 0.4448, 0.25, 0.3078], ["H", "4c", 0.4107, 0.25, 0.0973]], "relaxed_in": "revPBE", "starting_structure": "a measured one from the Crystallography Open Database", "before_relaxation": {"space_group": "Pnma", "cell": {"a": 9.425, "b": 2.845, "c": 4.401}, "sites": [["Al", "4c", 0.1446, 0.25, 0.0448], ["O", "4c", 0.3012, 0.25, 0.7877], ["O", "4c", 0.4465, 0.25, 0.303], ["H", "4c", 0.4124, 0.25, 0.0905]]}}, "measured": ["Measured at an unlisted temperature: a = 9.425 Å, b = 2.845 Å and c = 4.401 Å (Hill, Physics and Chemistry of Minerals, 1979; COD 9005758). The relaxed volume is 5.5% larger. In the measured cell, the relaxed fractional coordinates put every atom within 0.04 Å of its measured place."], "notes_on_the_results": {"notes": ["Relaxed AlO(OH): space group Pnma, 16 atoms in the primitive cell, 7.78 Å³ per atom, 3.20 g/cm³", "Neighbours: Al has 6 O at 1.88 to 2.03 Å [AlO₆ octahedron, angles 76 to 100°]. O1 has 1 H at 1.72 Å on another atom and 3 Al (2 at 1.88 and 1 at 1.89 Å). O2 has 1 H at 1.00 Å and 3 Al (2 at 2.00 and 1 at 2.03 Å). H has 1 O at 1.00 Å, and faces 1 O at 1.72 Å (O–H···O 162°). The shortest Al–Al distance is 2.89 Å.", "Formation energy: −2.106 eV per atom, from fcc Al (space group Fm-3m), O₂ molecules and H₂ molecules.", "Magnetism: no moments survive from a start with parallel spins.", "Band gap (revPBE): 5.36 eV, direct, at Γ."]}, "run_times": {"this_calculation": ["revPBE single point, 2 runs (16 atoms): 5 s (80 k-points, spin-polarised) and 6 s (300 k-points) on 4 vCPUs (AMD EPYC).", "revPBE relaxation (16 atoms, 80 k-points, 9 steps): 7 s on 4 vCPUs (AMD EPYC).", "revPBE single point with band energies, 2 runs (16 atoms, 80 k-points): 3 s (bands at 4 k-points) and 6 s (bands at 118 k-points) on 4 vCPUs (AMD EPYC).", "Together these used 1.8 vCPU-minutes."]}}